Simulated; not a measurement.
{"formula": "Ag2MgO4", "space_group": "I4_1/a", "property": "electric field gradients and quadrupole couplings", "method": {"name": "r²SCAN", "program": "dft", "known_error": "In our tests on 74 crystals, 83 quadrupole couplings of various elements lay typically 10% from the measured ones, and within 25% four times in five, though small ones can be far off."}, "notes": ["The gradients are for atoms at rest. Vzz is the tensor's principal value of largest size. A coupling is the size of eQVzz/h, for the isotope's tabulated quadrupole moment Q (Stone, IAEA, INDC(NDS)-0833, 2021).", "The remaining notes are on the crystal's structure and ground state.", "In our tests on oxides and fluorides of Cu or Ag that is beyond divalent, the gap in r²SCAN was typically 45 to 65% narrower than HSE06's, which may itself be too wide."], "values": {"sites": {"Ag": {"Vzz_1e21_V_per_m2": 4.82, "asymmetry": 0.5}, "Mg": {"Vzz_1e21_V_per_m2": 2.09, "asymmetry": 0.0, "Vzz_axis": "along c", "isotope": "25Mg", "quadrupole_coupling_size_MHz": 10.1, "highest_NQR_line_MHz": 3.02}, "O": {"Vzz_1e21_V_per_m2": -13.0, "asymmetry": 0.44, "isotope": "17O", "quadrupole_coupling_size_MHz": 8.06, "highest_NQR_line_MHz": 2.33}}}, "structure": {"origin_choice": 2, "cell": {"a": 5.626, "c": 10.077}, "sites": [["Ag", "8c", 0, 0, 0], ["Mg", "4b", 0, 0.25, 0.625], ["O", "16f", 0.1757, 0.0654, 0.8303]], "relaxed_in": "r²SCAN", "starting_structure": "a calculated one from the Alexandria database"}, "ground_state": {"method": "r²SCAN", "program": "dft", "energy_above_hull_meV_per_atom": 88, "magnetic_order": "none"}, "run_times": {"this_property": ["r²SCAN single point with electric field gradients (14 atoms, 245 k-points): 9 s on 4 vCPUs (AMD EPYC)."]}}